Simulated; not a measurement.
{"formula": "CaNiSn2", "space_group": "Cmcm", "property": "surface energy and work function", "of": {"face": "(0 1 0)", "termination": "Ca, with 2 Sn at 1.03 Å beneath it as cut"}, "method": {"name": "r²SCAN on a slab", "program": "dft", "known_error": "In our r²SCAN tests, work functions were 0.2 eV too low on average and up to 0.7 (37 faces of 16 crystals), and five elements' mean surface energies within 21% of measurement; compounds' are untested."}, "notes": ["The slab has no spin, so any moment that Ni would take up at the face is left out.", "The surface stress is rough: in our test on one face of a metal, it went from 0.8 to 1.9 N/m with the mesh and the thickness.", "The cut breaks 26.0 Ca–Sn (3.51 Å), 6.5 Ca–Ca (3.90 Å) and 6.5 Ca–Ni (3.04 Å) bonds per nm², for the two new faces together.", "The slab is bare and stoichiometric. A learned potential (PET-OMat) chose its cut and starting positions, from which r²SCAN relaxed it. A reconstruction may have been missed, and no other thickness was tried.", "The values leave out spin–orbit coupling."], "structure": {"cell": {"a": 4.209, "b": 11.281, "c": 7.31}, "sites": [["Ca", "4c", 0, 0.0598, 0.25], ["Ni", "4c", 0, 0.7902, 0.25], ["Sn", "8f", 0, 0.3492, 0.0467]], "relaxed_in": "r²SCAN", "starting_structure": "a guess, made by putting other elements into another crystal's structure, and relaxing or resizing it with learned potentials", "slab": {"atoms": 24, "thickness_A": 16.9, "surface_cell": {"a": 4.21, "b": 7.31, "gamma": 90.0}}}, "values": {"surface_energy_J_per_m2": 0.64, "work_function_eV": 2.87, "tensile_surface_stress_averaged_over_directions_N_per_m": 0.6, "outer_atoms_move_out_from_slab_middle_A": {"Ca": -0.21}}, "ground_state": {"method": "r²SCAN", "program": "dft", "energy_above_hull_meV_per_atom": 7, "magnetic_order": "none"}, "run_times": {"this_property": ["The learned potential PET-OMat, first guess at the structure, which DFT may not use (8 atoms): 8 s on 4 vCPUs (Intel Xeon).", "The learned potential PET-OMat, screening and relaxations of candidate slabs, 3 runs (at most 112 atoms): from 27 s (1 face) to 2.1 min (14 faces) on 16 vCPUs, summing to 3.0 min.", "r²SCAN relaxation in a fixed cell, 3 runs (cell with vacuum): from 15 s (16 atoms, 81 k-points, 4 steps) to 35 s (40 atoms, 20 k-points, 5 steps) on 16 vCPUs (AMD EPYC), summing to 81 s.", "r²SCAN single point, 6 runs: from 14 s (8 atoms, 1,521 k-points) to 44 s (8 atoms, 1,240 k-points) on 16 vCPUs (AMD EPYC), summing to 2.8 min.", "Together these used 1.9 vCPU-hours.", "These runs were for 3 cuts of its faces together."]}}